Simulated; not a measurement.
{"formula": "InI", "space_group": "Cmcm", "property": "refractive index and optical absorption", "method": {"name": "r²SCAN+rVV10 by independent particles, moved to HSE06's gap, without excitons, local fields, phonons or spin–orbit coupling", "program": "dft", "known_error": "In our tests on 54 crystals with direct gaps over 1.2 eV, it missed the refractive index measured below the gap by 3% on average, while Abbe numbers were about a quarter too high, and absorption near the edge was often only half the measured."}, "notes": ["If p, d or f levels of I form a band edge, spin–orbit coupling mixes them, which can shrink the spread between polarisations.", "The onsets share the error of HSE06's gap. In our tests on 31 oxides and halides of Zn, Cd, Ga, In, Ge, Sn or Sb, HSE06's gap was nearly always narrower than the measured one, by 0.55 eV on average.", "Coordinates of k are in the reciprocal axes of the conventional cell.", "The remaining notes are on the crystal's structure and ground state.", "The gap of a halide in r²SCAN+rVV10 is typically 25 to 35% too narrow, by our tests."], "caution": "Some of these results are doubtful; see the notes after them.", "structure": {"cell": {"a": 4.83, "b": 12.651, "c": 4.713}, "sites": [["In", "4c", 0, 0.0995, 0.25], ["I", "4c", 0, 0.353, 0.25]], "relaxed_in": "r²SCAN+rVV10", "starting_structure": "a measured one from the Crystallography Open Database"}, "values": {"refractive_index_at_long_wavelengths": 2.99, "electronic_permittivity": 8.94, "refractive_index_at_589_nm": 3.76, "refractive_index_at_589_nm_by_polarisation": {"along a": 3.4, "along b": 3.64, "along c": 4.2}, "birefringence_at_long_wavelengths": 0.24, "birefringence_at_589_nm": 0.795, "abbe_number": null, "onset_of_direct_absorption_at_1_per_μm_eV": 1.66, "onset_above_band_gap_eV": 0.24, "onset_of_direct_absorption_at_10_per_μm_eV": 2.3, "direct_absorption_at_589_nm_per_μm": 3.5, "efficiency_of_an_ideal_solar_cell_0.5_μm_thick_by_direct_absorption_percent": 23.3}, "measured": ["Measured: electronic permittivity 7.7."], "ground_state": {"method": "r²SCAN+rVV10", "program": "dft", "energy_above_hull_meV_per_atom": 0, "magnetic_order": "none"}, "notes_on_the_results": {"notes": ["Every transition is moved up by 0.20 eV, which makes the least direct gap 1.61 eV, as in HSE06. The band gap in HSE06 is 1.41 eV, and without phonons nothing is absorbed between the two.", "The transition across r²SCAN+rVV10's least direct gap, at a point near k = (0, 1, 0.31), is allowed: its Kane energy 2|p|²/m is 2.66 eV, as a mean over polarisations (0.00 along a, 0.00 along b and 8.0 along c).", "Some polarisation reaches 1 per μm at 1.61 eV, and at 2.23 eV all of them do, a spread of 0.61 eV. By axis, it is first reached at 2.19 eV along a, 2.23 eV along b and 1.61 eV along c.", "Up to 9 eV, the mean ε₂, smoothed, has peaks of 15 at 3.0 eV and 15 at 4.4 eV.", "Light of 589 nm lies above the direct gap, so the index there is the real part of a complex one, which we haven't tested and which can change fast with the wavelength. The mean index rises by 0.6716 from 656 to 486 nm, for an Abbe number of 4.1, which doesn't count, since the crystal absorbs at or near those wavelengths.", "Sunlight (AM1.5G) offers 32.3 mA/cm² above the band gap of 1.41 eV, of which a film 500 nm thick on a mirror, with no reflection at its front, absorbs 22.8 by direct transitions. With only the radiative loss of a perfect absorber with that gap, a film's efficiency would be 23.3%.", "Spin–orbit coupling, which is left out, narrows the least direct gap by 0.08 eV, and may move the onsets by as much.", "The remaining notes are on the crystal's structure and ground state.", "Learned potentials relaxed some other structures of this formula and put them higher, and DFT didn't calculate them, so one may still be lower."]}, "run_times": {"this_property": ["HSE06 single point with band energies (4 atoms, 162 k-points, bands at 9 k-points): 23 s on 16 vCPUs (AMD EPYC).", "r²SCAN+rVV10 single point with independent-particle optics, 2 runs (4 atoms, 120 k-points): 10 s (1 k-point for the optics, 8 empty bands) and 92 s (26 empty bands) on 4 vCPUs (AMD EPYC).", "Together these used 13 vCPU-minutes."]}}